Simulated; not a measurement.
{"formula": "Ba3AgF7", "space_group": "Cmcm", "property": "spin–orbit splittings at the band edges", "method": {"name": "r²SCAN with spin–orbit coupling", "program": "dft", "known_error": "In our tests on 11 semiconductors with no atom heavier than tellurium, r²SCAN's split-off energies were typically 5% under the measured ones (in Carrier and Wei, arXiv:cond-mat/0403409), while its gaps are usually too narrow, and its spin splittings have had only one test against measurement (Sakano et al., arXiv:1205.3005)."}, "notes": ["The bands, and so the gap, were made self-consistent with spin–orbit coupling, with no atom moved.", "The crystal has an inversion, which with time reversal keeps every level twofold, so no band's spins are split.", "Coordinates of k are in the reciprocal axes of the conventional cell.", "The remaining notes are on the crystal's structure and ground state.", "r²SCAN puts Cu's and Ag's filled d levels too high, so such a compound's gap is typically 1 to 2 eV too narrow, and can close."], "caution": "The crystal's structure or ground state is in some doubt; see the notes after the results.", "values": {"r²SCAN_gap_without_the_coupling_eV": 3.36, "r²SCAN_gap_with_the_coupling_eV": 3.32, "valence_top_at": "zone-boundary point k = (1, 0, 0)", "conduction_bottom_at": "Γ", "valence_spin_splitting_meV": 0, "valence_spin_splitting_coefficient_α_eV_Å": 0, "conduction_spin_splitting_meV": 0, "conduction_spin_splitting_coefficient_α_eV_Å": 0}, "structure": {"cell": {"a": 12.986, "b": 7.383, "c": 8.133}, "sites": [["Ag", "4a", 0, 0, 0], ["Ba", "4b", 0, 0.5, 0], ["Ba", "8g", 0.2041, 0.1261, 0.25], ["F", "4c", 0, 0.156, 0.25], ["F", "8g", 0.1248, 0.4539, 0.25], ["F", "16h", 0.1472, 0.1992, 0.5616]], "relaxed_in": "r²SCAN", "starting_structure": "a calculated one from the Alexandria database"}, "ground_state": {"method": "r²SCAN", "program": "dft", "energy_above_hull_meV_per_atom": 79, "magnetic_order": "none"}, "notes_on_the_results": {"notes": ["Without the coupling, neither edge is a threefold level that lies clear of the other bands, so no split-off energy is given.", "The remaining notes are on the crystal's structure and ground state.", "The crystal's relaxation moved far from the starting structure."]}, "run_times": {"this_property": ["r²SCAN+SOC single point with band energies (22 atoms, 3×3×3 k-mesh, with a search for the band edges over many further k-points): 20 s on 16 vCPUs (AMD EPYC)."]}}